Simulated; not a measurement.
{"formula": "Ag2SnSeS2", "space_group": "Cmc2_1", "property": "band gap", "method": {"name": "HSE06, without phonons or spin–orbit coupling, but for the values that name the coupling", "program": "dft", "known_error": "In our tests on 80 compounds of Cu or Ag, HSE06 missed the measured gap by 0.35 eV on average, and was usually too narrow."}, "notes": ["The change that spin–orbit coupling makes to the gap is from HSE06 made self-consistent with it."], "structure": {"cell": {"a": 12.282, "b": 7.174, "c": 6.843}, "sites": [["Ag", "8b", 0.1741, 0.1448, 0], ["Sn", "4a", 0, 0.3286, 0.4623], ["Se", "4a", 0, 0.3274, 0.845], ["S", "8b", 0.164, 0.1797, 0.3644]], "relaxed_in": "r²SCAN+rVV10", "starting_structure": "a calculated one from the Alexandria database"}, "values": {"band_gap_eV": 1.04, "gap_type": "direct", "valence_top_at": "Γ", "conduction_bottom_at": "Γ", "least_direct_gap_eV": 1.04, "band_gap_with_spin_orbit_eV": 1.04, "least_direct_gap_with_spin_orbit_eV": 1.04}, "ground_state": {"method": "r²SCAN+rVV10", "program": "dft", "energy_above_hull_meV_per_atom": 40, "band_gap_eV": 0.43, "band_gap_with_spin_orbit_eV": 0.42, "magnetic_order": "none"}, "run_times": {"this_property": ["HSE06 single point with band energies (12 atoms, 64 k-points, bands at 1 k-point): 2.4 min on 16 vCPUs (AMD EPYC).", "HSE06 single point (12 atoms, 3×3×3 k-mesh): 42 s on 16 vCPUs (AMD EPYC).", "HSE06+SOC single point (12 atoms, 3×3×3 k-mesh): 14 min on 16 vCPUs (AMD EPYC).", "Together these used 4.5 vCPU-hours."]}}